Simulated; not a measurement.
{"formula": "LaRh2Bi3", "space_group": "Pmc2_1", "property": "optical response and colour of a metal", "method": {"name": "r²SCAN", "program": "dft", "known_error": "In our tests on 21 metals, its reflectance near 633 nm missed the measured one by 4 percentage points in the median, but by 19 to 28 in copper, TiN and AuAl₂, and in an earlier test by 38 in VN."}, "notes": ["The spectrum is that of independent particles, without local fields or spin–orbit coupling. The free electrons' damping isn't calculated, but taken as 0.1 eV. The transitions between bands are smeared by 0.1 eV, and their lifetimes, which would smooth peaks and dips, are left out.", "A reflectance is a flat surface's at normal incidence, and the colour is that of its mirror reflection in daylight. They and ε are means over polarisations. The film is free-standing and has that mean ε, and the sunlight is AM1.5G. The sphere is far smaller than the wavelength, and a value for a range is a mean over photon energy.", "r²SCAN misplaces the f levels of La, so the transitions from or to them are unreliable.", "The lowest plasmon is taken as the first energy at which ε₁ rises through zero with an ε₂ under 2, or under 5 if that zero is sharp. The strongest peak of energy loss can lie far higher. Over 8 eV ε₁ often grazes zero, so the plasmon can be many eV wide, and another zero could have counted. Its energy hasn't been tested against measurement."], "structure": {"cell": {"a": 4.646, "b": 8.437, "c": 7.447}, "sites": [["La", "2a", 0, 0.0713, 0], ["Rh", "2a", 0, 0.3296, 0.2322], ["Rh", "2b", 0.5, 0.158, 0.717], ["Bi", "2a", 0, 0.3418, 0.6268], ["Bi", "2b", 0.5, 0.1641, 0.3339], ["Bi", "2b", 0.5, 0.3874, 0.9821]], "relaxed_in": "r²SCAN", "starting_structure": "a calculated one from the Alexandria database"}, "values": {"unscreened_plasma_energy_of_free_electrons_eV": 2.84, "least_unscreened_plasma_energy_over_polarisations_eV": 2.56, "polarisation_of_plasmon_and_onset": "along a", "lowest_plasmon_eV": 14.15, "interband_onset_eV": null, "reflectance_percent": {"450 nm": 48, "550 nm": 52, "633 nm": 51, "650 nm": 52}, "permittivity_at_633_nm": {"ε1": 1.4, "ε2": 19}, "interband_ε2": {"0.5 eV": 72, "0.75 eV": 48, "1 eV": 44, "1.25 eV": 30, "1.5 eV": 25, "2 eV": 19, "3 eV": 15, "5 eV": 10}, "colour_CIELAB": {"L*": 77, "a*": -3, "b*": 3, "C*": 4}, "sunlight_absorbed_by_an_opaque_piece_percent": 43, "daylight_through_a_10_nm_film_percent": 23, "width_of_hyperbolic_range_eV": 0.0, "absorption_of_a_small_sphere_in_water_um2_per_um3": {"400 to 700 nm": 14, "700 to 1350 nm": 5.1}, "mean_interband_ε2_from_800_to_2500_nm": 41}, "ground_state": {"method": "r²SCAN", "program": "dft", "energy_above_hull_meV_per_atom": 101, "magnetic_order": "none"}, "notes_on_the_results": {"notes": ["The free electrons' plasma energy is 2.84 eV (3.1 along a, 2.6 along b and 2.9 along c). The plasmon is given for light polarised along a, where the crystal conducts best. That polarisation's ε₁ first rises through zero at 0.59 eV, but with an ε₂ of 51 that is too damped to count as a plasmon. The lowest zero that is sharp, or has little loss, is the plasmon at 14.15 eV.", "For light polarised along a, the ε₂ of the transitions between bands is already over 1 at 0.3 eV, the lowest energy that is looked at, so no onset is given. A clear window, in which it stays under 1 just above the plasmon, is looked for only where the plasmon lies under 5 eV.", "At 633 nm, depending on the polarisation, it reflects 52% along a, 47% along b and 54% along c, a contrast of 7 points.", "The absorption of a small sphere of it in water has no strong, clear peak between 0.5 and 5 eV, but rises to 53 μm² per μm³ by 5 eV. The sphere's plasmon needs ε₁ near −3.5 and a small ε₂.", "From 3.35 eV to 4.12 eV, ε₁ is negative for one polarisation and positive for another, and that is the widest of several such stretches. But to count as hyperbolic it has to be larger in size than ε₂ in both, and no such range is 0.05 eV wide. Within that stretch it comes nearest at 3.86 eV, where ε is −0.86 + 14i along a, 1.6 + 13i along b and −1.7 + 13i along c."]}, "run_times": {"this_property": ["r²SCAN single point with independent-particle optics (12 atoms, 224 k-points, 112-point k-mesh for the optics, 218 bands, k·p interpolation between the k-points): 4.1 min on 4 vCPUs (AMD EPYC)."]}}